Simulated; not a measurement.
{"formula": "Ni3B7O13I", "space_group": "F-43c", "property": "refractive index and optical absorption", "method": {"name": "r²SCAN+U by independent particles, moved to HSE06's gap, without excitons, local fields, phonons or spin–orbit coupling", "program": "dft", "known_error": "We have no test on magnets, and in our tests on 54 other crystals with direct gaps over 1.2 eV, it missed the refractive index measured below the gap by 3% on average."}, "notes": ["In a magnet one shift for all transitions is crude, and those within an ion's own shell, which colour many such crystals, are missing. Its magnetic order, with its orbitals, has less symmetry than the given structure, and so adds to any difference between polarisations. Domains, or warmth, would average that part out. If p, d or f levels of I form a band edge, spin–orbit coupling mixes them, which can brighten a weak or forbidden transition, though not one that parity forbids.", "Spin–orbit coupling, which is left out, narrows the band gap by an estimated 0.18 eV, and may move the onsets by as much.", "The onsets share the error of HSE06's gap. In our tests on 44 magnetic insulators of 3d metals, HSE06 missed the measured gap, mostly an edge of absorption, by 0.7 eV on average, and was usually too wide.", "The remaining notes are on the crystal's structure and ground state.", "In our tests on oxides of divalent Mn or Ni, the gap in r²SCAN with a U was mostly too narrow, by up to 1.8 eV.", "With spin–orbit coupling a gap in r²SCAN+U is usually too narrow, so it needn't be nearer the real one than the gap without.", "r²SCAN+U can choose the wrong magnetic order, or give one to a crystal that really has none."], "caution": "Some of these results are doubtful; see the notes after them.", "values": {"refractive_index_at_long_wavelengths": 1.91, "electronic_permittivity": 3.66, "refractive_index_at_589_nm": 1.96, "abbe_number": 22, "onset_of_direct_absorption_at_1_per_μm_eV": 4.01, "onset_above_band_gap_eV": 0.0, "onset_of_direct_absorption_at_10_per_μm_eV": 4.01, "direct_absorption_at_589_nm_per_μm": 0, "efficiency_of_an_ideal_solar_cell_0.5_μm_thick_by_direct_absorption_percent": 0.0}, "structure": {"cell": {"a": 12.051}, "sites": [["Ni", "24c", 0, 0.25, 0.25], ["B", "24d", 0.25, 0, 0], ["B", "32e", 0.0801, 0.0801, 0.0801], ["O", "8a", 0, 0, 0], ["O", "96h", 0.0183, 0.0977, 0.1799], ["I", "8b", 0.25, 0.25, 0.25]], "relaxed_in": "r²SCAN+U (U = 2.4 eV on Ni)", "starting_structure": "a calculated one from the Materials Project"}, "ground_state": {"method": "r²SCAN+U", "program": "dft", "energy_above_hull_meV_per_atom": 0, "magnetic_order": "antiferromagnetic"}, "notes_on_the_results": {"notes": ["Every transition is moved up by 0.89 eV, which makes the least direct gap 4.01 eV, as in HSE06. That is also its band gap.", "The transition across r²SCAN+U's least direct gap, at L, is weak: its Kane energy 2|p|²/m is 0.53 eV, as a mean over polarisations. The first transition at that point whose mean Kane energy is 1 eV or more lies 0.12 eV higher. But absorption is strong just above that gap, so the transition across the least direct gap doesn't describe the edge.", "Up to 11 eV, the mean ε₂, smoothed by 0.1 eV, has peaks of 5.1 at 4.2 eV, 0.95 at 5.5 eV, 3.5 at 8.6 eV and 2.9 at 9.8 eV.", "The order of its spins splits polarisations that the given structure makes alike, so the spread of the onsets is unsure, and the birefringence may owe something to that order.", "The remaining notes are on the crystal's structure and ground state.", "The ground state's band edges weren't searched for again with spin–orbit coupling, so its gap with that may be too wide."]}, "run_times": {"this_property": ["HSE06 single point with band energies (48 atoms, 16 k-points, bands at 3 k-points, spin-polarised): 1.9 min on 16 vCPUs (AMD EPYC).", "r²SCAN+U single point with independent-particle optics (48 atoms, 5×5×5 k-mesh, 311 bands, k·p interpolation between the k-points, spin-polarised): 2.9 min on 16 vCPUs (AMD EPYC).", "r²SCAN+U single point with independent-particle optics (48 atoms, 5×5×5 k-mesh, 1 k-point for the optics, 96 empty bands, spin-polarised): 2.7 min on 16 vCPUs (AMD EPYC).", "Together these used 2.0 vCPU-hours."]}}